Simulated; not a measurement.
{"formula": "Zn4Si2O7(OH)2·H2O", "space_group": "Imm2", "property": "elastic stiffness", "method": {"name": "r²SCAN, from the stresses under small strains with the atoms relaxed, at 0 K", "program": "dft", "known_error": "In our tests of r²SCAN on semiconductors and insulators without moments, the bulk modulus was typically 6% from the measured one (167 crystals), and the shear modulus 4%, mostly too high (57)."}, "notes": ["The remaining notes are on the crystal's structure and ground state.", "The gap in r²SCAN is typically 20 to 30% too narrow, by our tests."], "caution": "Some of these results are doubtful; see the notes after them.", "structure": {"cell": {"a": 8.423, "b": 10.719, "c": 5.089}, "sites": [["Zn", "8e", 0.2029, 0.1623, 0], ["H", "4c", 0.3778, 0, 0.1736], ["H", "4c", 0.411, 0, 0.6481], ["Si", "4d", 0, 0.1465, 0.507], ["O", "2a", 0, 0, 0.5937], ["O", "2b", 0, 0.5, 0.027], ["O", "4c", 0.3041, 0, 0.0277], ["O", "4d", 0, 0.165, 0.1911], ["O", "8e", 0.16, 0.2061, 0.6343]], "relaxed_in": "r²SCAN", "starting_structure": "a calculated one from the Materials Project"}, "values": {"bulk_modulus_GPa": null, "shear_modulus_GPa": null, "young_modulus_GPa": null, "poisson_ratio": null, "elastically_stable": null, "elastic_constants_GPa": null, "density_g_per_cm3": 3.48}, "measured": ["The measured bulk modulus is 74 ± 3 GPa, at room temperature, from the elastic constants, on a single crystal (Li and Bass, Minerals, 2020).", "The measured isotropic shear modulus is 27 ± 2 GPa, at room temperature, from the elastic constants, on a single crystal (Li and Bass, Minerals, 2020).", "The measured isotropic Poisson's ratio is 0.345, at room temperature, by Brillouin spectroscopy, on a single crystal (Li and Bass, 2016).", "The measured longitudinal speed of sound is 5.61 km/s, at room temperature, from the elastic constants, on a single crystal (Li and Bass, Minerals, 2020).", "The measured transverse speed of sound is 2.77 km/s, at room temperature, from the elastic constants, on a single crystal (Li and Bass, Minerals, 2020).", "The measured elastic constants include C₁₁ = 88.2 GPa, C₁₂ = 73.5 GPa, C₁₃ = 43.9 GPa, C₃₃ = 119.7 GPa, C₄₄ = 15.9 GPa and C₆₆ = 25.5 GPa, at room temperature, by Brillouin spectroscopy, on a single crystal (Li and Bass, Minerals, 2020). In this crystal's measurements the axes have been renamed where needed, so that they should be the calculated cell's. The papers may name them otherwise.", "Crystals usually soften as they warm, so a modulus that is measured at room temperature tends to lie below the true one at 0 K.", "Measured: density 3.45 g/cm³ (hemimorphite).", "Measured: density 3.45 g/cm³ (hemimorphite, mineral specific gravity).", "Measured: density 3.484 g/cm³ (hemimorphite, X-ray density from cell)."], "ground_state": {"method": "r²SCAN", "program": "dft", "energy_above_hull_meV_per_atom": 14, "magnetic_order": "none"}, "notes_on_the_results": {"notes": ["A strain of about 1% moves atoms by up to 0.19 Å, too far for the stresses to be taken as linear in it, so there are no reliable elastic constants. The crystal is very soft along that motion, or unstable. Atoms of the site H1, counting that element's sites in the structure's order, move furthest, one of them roughly along [10−2], under the strain ε₂ = −1%, ε₅ = +1.5% (x along a and y in the plane of a and b).", "A linear fit to the stresses all the same gives, in GPa, C₁₁ = 116, C₁₂ = 85.7, C₁₃ = 56.2, C₂₂ = 149, C₂₃ = 57.5, C₃₃ = 119, C₄₄ = 16.5, C₅₅ = 27.8, C₆₆ = 22.1 (atoms relaxed under strains of about 1%, x along a and y in the plane of a and b). Hill's mean of those gives a bulk modulus of 85.6 GPa and a shear modulus of 24.5 GPa. These numbers may be far off, and don't count as results.", "The remaining notes are on the crystal's structure and ground state.", "The crystal's relaxation began in space group Pnn2 with 40 atoms in the primitive cell, and ended within 0.03 Å of the higher symmetry of space group Imm2."]}, "run_times": {"this_property": ["r²SCAN relaxation in a fixed cell for the elastic constants, 6 runs (20 atoms, 96 k-points): from 17 s (6 steps) to 33 s (7 steps) on 16 vCPUs, summing to 2.6 min."]}}